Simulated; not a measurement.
{"formula": "La2Ti2O7", "space_group": "Cmc2_1", "property": "relaxed structure and formation energy", "method": {"name": "r²SCAN", "program": "dft", "known_error": "On oxides and halides in our tests, it missed measured formation enthalpies by 0.07 eV per atom and volumes by 1% on average. Its competing phases and elements may have used one too. Put on one zero, their energies agreed within 0.13 meV per atom in nine of ten, but about one magnetic run in fifty ended in another state."}, "notes": ["The hull is built from a list of measured and predicted phases of these elements, in the same method. Most of those were relaxed by a learned potential and then loosely by DFT, which in a few left the potential's cell as it was.", "In our tests the cohesive energies of 22 transition metals missed by 0.4 eV per atom on average, and a compound carries its elements' errors in proportion.", "A label such as La1 counts that element's sites, in the structure's order.", "The formation energy is relative to double hcp La, ω-Ti (lower in r²SCAN than its usual form) and O₂ molecules.", "A real form can lie above another if it is made at high pressure or temperature. DFT can also misrank two forms, as r²SCAN puts rutile above anatase, and hcp Co above bcc.", "In a wide-gap oxide of Ti, V, Nb, Ta, Mo or W, the gap in r²SCAN is typically 0 to 15% below the measured edge of absorption, by our tests."], "structure": {"cell": {"a": 3.909, "b": 25.591, "c": 5.581}, "sites": [["La", "4a", 0, 0.0525, 0], ["La", "4a", 0, 0.2022, 0.4169], ["Ti", "4a", 0, 0.337, 0.458], ["Ti", "4a", 0, 0.4392, 0.9972], ["O", "4a", 0, 0.0497, 0.527], ["O", "4a", 0, 0.1536, 0.9998], ["O", "4a", 0, 0.2805, 0.6734], ["O", "4a", 0, 0.2975, 0.1935], ["O", "4a", 0, 0.383, 0.8089], ["O", "4a", 0, 0.4077, 0.3166], ["O", "4a", 0, 0.4889, 0.7369]], "relaxed_in": "r²SCAN", "before_relaxation": {"source": "a measured one from the Crystallography Open Database", "space_group": "Cmc2_1", "cell": {"a": 3.954, "b": 25.952, "c": 5.607}, "sites": [["La", "4a", 0, 0.0539, 0], ["La", "4a", 0, 0.2019, 0.4257], ["Ti", "4a", 0, 0.337, 0.4595], ["Ti", "4a", 0, 0.4404, 0.9952], ["O", "4a", 0, 0.0489, 0.505], ["O", "4a", 0, 0.1528, 0.97], ["O", "4a", 0, 0.2818, 0.685], ["O", "4a", 0, 0.2964, 0.208], ["O", "4a", 0, 0.3891, 0.789], ["O", "4a", 0, 0.4077, 0.292], ["O", "4a", 0, 0.4912, 0.725]]}}, "values": {"formation_energy_eV_per_atom": -3.633, "energy_above_hull_meV_per_atom": 7, "cohesive_energy_eV_per_atom": 7.01, "band_gap_eV": 3.28, "gap_is_direct": false, "least_direct_gap_eV": 3.43, "density_g_per_cm3": 5.78, "volume_Å3_per_atom": 12.69, "magnetic_order": "none", "dimensions_of_bonding": 3, "is_polar": true, "nearest_neighbours_Å": {"Ti–O": 1.78, "La–O": 2.42}, "neighbours": {"La1": "12 O at 2.43 to 3.08 Å [distorted LaO₁₂ cuboctahedron]", "La2": "9 O at 2.42 to 2.99 Å [1 more O at 3.48 Å]", "Ti1 and Ti2": "6 O (5 at 1.78 to 1.98 and 1 at 2.27 to 2.29 Å) [TiO₆ octahedron, uneven bonds, angles 78 to 102°]", "O1": "2 Ti at 1.98 Å (161° apart) and 3 La (1 at 2.62, 1 at 2.64 and 1 at 2.94 Å)", "O2 and O6": "2 Ti at 1.96 to 1.98 Å (138 to 161° apart) and 2 La at 2.43 to 2.64 Å", "O3 and O4": "1 Ti at 1.79 to 1.88 Å and 3 La at 2.42 to 2.74 Å", "O5": "2 Ti at 1.78 and 2.29 Å (157° apart) and 4 La (2 at 2.99 and 2 at 3.08 Å)", "O7": "2 Ti at 1.93 and 2.27 Å (167° apart) and 4 La (2 at 2.59 and 2 at 2.94 Å)"}, "shortest_distances_of_other_pairs_Å": {"La–Ti": 3.37, "Ti–Ti": 3.67, "La–La": 3.87}, "lowest_mixture_of_other_formulas": [{"formula": "La4Ti3O12", "space_group": "R-3", "share_of_atoms": 0.691, "formation_energy_eV_per_atom": -3.647, "structure_is_from": "the Materials Project"}, {"formula": "La2Ti4O11", "space_group": "C2/c", "share_of_atoms": 0.309, "formation_energy_eV_per_atom": -3.536, "structure_is_by_analogy": true}], "energy_above_that_mixture_meV_per_atom": -20}, "measured": ["Measured at 1173 K: a = 3.954 Å, b = 25.952 Å and c = 5.607 Å (Ishizawa et al., Acta Crystallographica, Section B, 1982; COD 2108044). That crystal was hot, and may have another form when cold. The relaxed one has no thermal expansion. The relaxed volume is 3.0% smaller. In the measured cell, the relaxed fractional coordinates put every atom within 0.18 Å of its measured place.", "Measured on La2Ti2O7 (monoclinic perovskite, P21): band gap 3.8 eV.", "Measured on La2Ti2O7 (monoclinic layered perovskite, P21): density 5.78 g/cm³ (theoretical density from unit cell).", "Measured on La2Ti2O7 (P21): density 5.6 g/cm³.", "Measured on La2Ti2O7 (P21): optical gap 4.0 eV.", "Measured on La2Ti2O7 (P21): volume 12.65 Å³/atom (diffraction)."], "notes_on_the_results": {"notes": ["DFT reaches this structure both by itself and after a learned potential has taken the relaxation's first steps. No distortion of lower symmetry was looked for, except any that an order of spins or orbitals brings, so the crystal may be unstable against one.", "Through its 12 O, La1 shares faces with 5 La and 8 Ti, and corners with 8 La. Through its 9 O, La2 shares faces with 3 La and 2 Ti, edges with 4 La and 1 Ti, and corners with 2 La and 4 Ti. Through its 6 O, Ti1 shares faces with 4 La, an edge with 1 La, and corners with 2 La and 4 Ti (Ti–O–Ti 138 to 161°). Through its 6 O, Ti2 shares faces with 6 La, and corners with 2 La and 6 Ti (Ti–O–Ti 138 to 167°).", "The crystal lies 7 meV per atom above another structure of this formula, a measured one (COD 1001022) in space group P2_1. That structure has a formation energy of −3.639 eV per atom and 12.7 Å³ per atom, and is listed with 44 atoms in its primitive cell. On its own mesh of k-points, that structure's gap is 3.3 eV in r²SCAN.", "The relaxed crystal is itself among the listed phases, one from the Materials Project, and the Materials Project or the COD lists a sample in its space group.", "No moments survive from a start with parallel spins.", "The band gap is indirect, from a point near k = (0.5, 0, 0.33) to Γ. The least direct gap lies at a point near k = (0, 0.33, 0). Here k is in the reciprocal axes of the conventional cell."]}, "run_times": {"relaxation_and_ground_state": ["The learned potential PET-MAD, first guess at the structure, which DFT may not use (22 atoms): 13 s on 4 vCPUs (AMD EPYC).", "r²SCAN single point, 3 runs (22 atoms): from 32 s to 70 s (both of those: 40 k-points, spin-polarised) on 4 vCPUs, summing to 2.7 min.", "r²SCAN relaxation, 2 runs (22 atoms): 28 s (40 k-points, 7 steps) and 35 s (20 k-points, 8 steps) on 4 vCPUs.", "r²SCAN single point with band energies (22 atoms, 40 k-points, bands at 63 k-points): 11 s on 16 vCPUs (AMD EPYC).", "r²SCAN single point with band energies, 2 runs (22 atoms, 40 k-points): 22 s (bands at 8 k-points) and 66 s (bands at 27 k-points) on 4 vCPUs.", "Together these used 25 vCPU-minutes."]}}